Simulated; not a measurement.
{"formula": "Ag3PSe4", "space_group": "I-42m", "property": "Seebeck coefficient against doping and temperature", "of": {"carriers": "holes"}, "method": {"name": "Boltzmann equation at a constant relaxation time, on r²SCAN's bands with spin–orbit coupling and without rVV10", "program": "The DFT code and BoltzTraP2 26.3.1", "known_error": "In our tests on 18 doped crystals with gaps under 1 eV in r²SCAN, it missed 76 measured coefficients by 24 μV/K in the median, and nine in ten by under 100."}, "notes": ["BoltzTraP2 interpolated the bands from 314 k-points that symmetry leaves distinct, and misses further points near the edges by about 1 meV.", "Each mass is that of one parabolic band with as many holes and the same conductivity or Seebeck coefficient. Those are of the holes alone, and count the undoped crystal's own among them.", "The values without an axis are for grains of all orientations side by side.", "While one sign of carrier conducts, the coefficient depends on how the relaxation time changes with energy, and not on its length. The second set of values has scattering in proportion to the density of states, which in doped crystals missed measurements by more, nearly always falling short, and sometimes had the wrong sign.", "Doping only moves the Fermi level in the static crystal's bands, which is crude at 10²¹ per cm³. Phonon drag and polarons are left out, and whether the crystal can be so doped or so heated isn't calculated.", "The remaining notes are on the crystal's structure and ground state.", "r²SCAN+rVV10 puts Cu's and Ag's filled d levels too high, so such a compound's gap is typically 0.6 to 1.1 eV too narrow, and can close."], "caution": "Some of these results are doubtful; see the notes after them.", "values": {"net_doping_per_cm3": [1e+18, 1e+19, 1e+20, 1e+21], "seebeck_coefficient_microvolt_per_K": {"300 K": [660, 462, 269, 110], "600 K": [693, 552, 356, 167], "900 K": [-141, 470, 393, 198]}, "seebeck_coefficient_with_scattering_by_density_of_states_microvolt_per_K": {"300 K": [575, 378, 196, 55], "600 K": [-511, 402, 291, 117], "900 K": [-321, -411, 189, 162]}, "seebeck_coefficient_by_axis_microvolt_per_K": {"a": {"300 K": [660, 462, 269, 106], "600 K": [697, 548, 351, 162], "900 K": [-115, 478, 387, 192]}, "c": {"300 K": [657, 460, 272, 130], "600 K": [676, 572, 376, 190], "900 K": [-207, 439, 415, 222]}}, "conductivity_over_relaxation_time_1e18_per_ohm_m_s": {"300 K": [0.031, 0.31, 3.0, 27], "600 K": [0.027, 0.26, 2.5, 23], "900 K": [0.17, 0.24, 2.1, 19]}, "conductivity_over_relaxation_time_by_axis_1e18_per_ohm_m_s": {"a": {"300 K": [0.039, 0.38, 3.8, 34], "600 K": [0.033, 0.31, 3.1, 28], "900 K": [0.19, 0.28, 2.5, 23]}, "c": {"300 K": [0.016, 0.15, 1.5, 14], "600 K": [0.015, 0.14, 1.4, 14], "900 K": [0.15, 0.15, 1.3, 12]}}, "undoped_seebeck_coefficient_microvolt_per_K": {"600 K": -356, "900 K": -230}, "undoped_seebeck_coefficient_with_scattering_by_density_of_states_microvolt_per_K": {"600 K": -475, "900 K": -291}, "undoped_seebeck_coefficient_by_axis_microvolt_per_K": {"a": {"600 K": -328, "900 K": -214}, "c": {"600 K": -423, "900 K": -269}}, "undoped_conductivity_over_relaxation_time_1e18_per_ohm_m_s": {"600 K": 0.016, "900 K": 0.22}, "undoped_conductivity_over_relaxation_time_by_axis_1e18_per_ohm_m_s": {"a": {"600 K": 0.017, "900 K": 0.23}, "c": {"600 K": 0.013, "900 K": 0.19}}, "undoped_carriers_of_each_sign_per_cm3": {"600 K": 7.4e+16, "900 K": 1.3e+18}, "fermi_level_below_the_valence_band_top_eV": {"300 K": [-0.13, -0.07, 0.0, 0.09], "600 K": [-0.32, -0.2, -0.08, 0.06], "900 K": [-0.49, -0.36, -0.18, 0.02]}, "conductivity_mass_in_electron_masses": {"300 K": [0.91, 0.91, 0.93, 1.0], "600 K": [1.1, 1.1, 1.1, 1.2], "900 K": [1.3, 1.3, 1.3, 1.5]}, "seebeck_mass_in_electron_masses": {"300 K": [3.6, 3.6, 3.7, 4.1], "600 K": [3.7, 3.7, 3.7, 3.6], "900 K": [3.3, 3.3, 3.3, 3.2]}, "highest_power_factor_over_relaxation_time_1e10_W_per_m_K2_s": {"300 K": 33, "600 K": 65, "900 K": 76}, "doping_at_that_power_factor_per_cm3": {"300 K": 8e+20, "600 K": 9e+20, "900 K": 1e+21}, "seebeck_coefficient_at_that_power_factor_microvolt_per_K": {"300 K": 125, "600 K": 173, "900 K": 198}, "gap_of_these_bands_eV": 0.65}, "structure": {"cell": {"a": 5.931, "c": 11.221}, "sites": [["Ag", "2a", 0, 0, 0], ["Ag", "4d", 0, 0.5, 0.25], ["P", "2b", 0, 0, 0.5], ["Se", "8i", 0.2183, 0.2183, 0.386]], "relaxed_in": "r²SCAN+rVV10", "starting_structure": "a calculated one from the Open Quantum Materials Database"}, "ground_state": {"method": "r²SCAN+rVV10", "program": "dft", "energy_above_hull_meV_per_atom": 41, "magnetic_order": "none"}, "notes_on_the_results": {"notes": ["The undoped crystal's own electrons and holes change the coefficient by 10 μV/K or more up to 10¹⁸ per cm³ at 600 K and up to 10¹⁹ at 900 K, and the second set's often at heavier doping and lower temperature too. Those values, of which some even have their sign reversed, hang on the gap, and on giving electrons and holes the same relaxation time. r²SCAN usually makes a gap too narrow. HSE06 gives these bands a gap of 1.29 eV.", "The bands have a gap of 0.65 eV, against a gap of 0.66 eV without spin–orbit coupling.", "Within 0.3 eV of their top, the valence bands have maxima at a point near k = (0.58, 0, 0) (4 valleys), at the zone-boundary point k = (0.5, 0.5, 0) (one valley, 0.02 eV lower), at Γ (one valley, 0.06 eV lower), at Γ (one valley, 0.11 eV lower) and further off at other points. Here k is in the reciprocal axes of the conventional cell. Valleys with a barrier of under 15 meV between them count as one.", "The undoped values hang on the gap, and the coefficient above all on the assumption that electrons and holes have the same relaxation time. At 600 K they hold only for a perfect crystal, since a real one's defects can outnumber so few carriers. At 300 K the gap is too wide for the sums to give them.", "The highest power factor is sought among the dopings of 10¹⁷ to 10²¹ per cm³ that give the coefficient the carriers' own sign, and leave the Fermi level within 0.5 eV of the gap. At 900 K it is still rising at one of those limits.", "The remaining notes are on the crystal's structure and ground state.", "Another structure of this formula, one from the Materials Project in space group Pmn2_1, lies 26 meV per atom below the crystal."]}, "run_times": {"this_property": ["r²SCAN single point, 2 runs (8 atoms): 9 s (75 k-points) and 16 s (200 k-points) on 4 vCPUs (AMD EPYC).", "r²SCAN single point with band energies, 2 runs (8 atoms, 147 k-points): 16 s (bands at 20 k-points) and 27 s (bands at 70 k-points) on 4 vCPUs (AMD EPYC).", "r²SCAN+SOC single point with band energies, 4 runs (8 atoms, 5×5×5 k-mesh): from 8 s (bands at 27 k-points) to 94 s (bands at 138 k-points) on 16 vCPUs, summing to 2.6 min.", "BoltzTraP2, band interpolation and Boltzmann transport (8 atoms, 12 bands, 314 irreducible k-points): 15 s on 4 vCPUs (AMD EPYC).", "BoltzTraP2, band interpolation and search for valleys (8 atoms, 12 bands, 314 irreducible k-points): 14 s on 4 vCPUs (AMD EPYC).", "Together these used 48 vCPU-minutes."]}}